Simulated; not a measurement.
{"formula": "LaNb3O9", "space_group": "P2_1/m", "property": "electronic permittivity and Born charges", "method": {"name": "HSE06 perturbation theory, with the ions held, on the structure from r²SCAN", "program": "dft", "known_error": "In our tests of HSE06 on 19 crystals without moments, the electronic permittivity was typically 2% from the measured one, and at worst 35% too low."}, "notes": ["The indices and the reflectance, at normal incidence, hold well below the gap and above the vibrations, and the polarisability is by Clausius and Mossotti's relation. A single permittivity is a mean over directions, and the single index and the reflectance follow from the mean electronic permittivity. The principal indices are listed lowest first, and the birefringence is their spread.", "Tensors have x along a and y in the plane of a and b, and a Born tensor is that of the atom at its site's listed position, with a row for each direction of the field. An element's sites are numbered in the structure's order.", "The remaining notes are on the crystal's structure and ground state.", "In a wide-gap oxide of Ti, V, Nb, Ta, Mo or W, the gap in r²SCAN is typically 0 to 15% below the measured edge of absorption, by our tests."], "caution": "Some of these results are doubtful; see the notes after them.", "values": {"electronic_permittivity": 5.06, "refractive_index": 2.25, "principal_refractive_indices": [2.182, 2.228, 2.338], "birefringence": 0.156, "reflectance_below_the_gap": 0.148, "electronic_polarisability_Å3_per_formula_unit": 23.5, "electronic_permittivity_tensor": [[4.96, 0, 0.03], [0, 5.47, 0], [0.03, 0, 4.76]], "born_charges_e": [{"site": "La", "mean": 4.38, "tensor": [[5.2, 0, 0.49], [0, 4.27, 0], [0.17, 0, 3.67]]}, {"site": "Nb1", "mean": 8.84, "tensor": [[8.05, -1.46, -1.18], [1.59, 10.21, -0.04], [1.56, 0.09, 8.26]]}, {"site": "Nb2", "mean": 7.1, "tensor": [[6.74, 0.29, 0.4], [-1.15, 7.84, -0.39], [-0.6, -0.13, 6.72]]}, {"site": "O1", "mean": -3.56, "tensor": [[-1.4, 0, 0.2], [0, -7.91, 0], [-0.19, 0, -1.37]]}, {"site": "O2", "mean": -3.11, "tensor": [[-1.79, 0, -0.48], [0, -5.86, 0], [-0.44, 0, -1.67]]}, {"site": "O3", "mean": -3.04, "tensor": [[-1.9, 0, 0.27], [0, -5.88, 0], [0.46, 0, -1.34]]}, {"site": "O4", "mean": -3.14, "tensor": [[-4.07, 0.28, 1.99], [0.44, -1.78, 0.34], [1.69, 0.37, -3.57]]}, {"site": "O5", "mean": -2.81, "tensor": [[-2.91, 0.24, 0.46], [0.19, -2.21, -0.34], [0.9, -0.27, -3.31]]}, {"site": "O6", "mean": -2.91, "tensor": [[-3.85, -0.1, -2.5], [0.02, -1.26, 0.12], [-2.77, 0.05, -3.61]]}]}, "structure": {"cell": {"a": 5.479, "b": 7.592, "c": 8.216, "beta": 91.99}, "sites": [["La", "2e", 0.033, 0.25, 0.4358], ["Nb", "2a", 0, 0, 0], ["Nb", "4f", 0.4774, 0.0079, 0.7014], ["O", "2e", 0.08, 0.25, 0.9868], ["O", "2e", 0.3599, 0.25, 0.6636], ["O", "2e", 0.4487, 0.25, 0.3105], ["O", "4f", 0.157, 0.5511, 0.7879], ["O", "4f", 0.2692, 0.5357, 0.4658], ["O", "4f", 0.3156, 0.5468, 0.1219]], "relaxed_in": "r²SCAN", "starting_structure": "a calculated one from the Alexandria database"}, "ground_state": {"method": "r²SCAN", "program": "dft", "energy_above_hull_meV_per_atom": 0, "magnetic_order": "none"}, "notes_on_the_results": {"notes": ["The structure's stability wasn't tested in HSE06. In r²SCAN a vibration at Γ is imaginary, at 222i cm⁻¹."]}, "run_times": {"this_property": ["HSE06 single point (26 atoms, 12 k-points): 13 s on 16 vCPUs (Intel Xeon).", "HSE06 DFPT permittivity and Born charges with their ground state (26 atoms, 12 k-points, further k-points of its own for the field's response): 2.5 min on 16 vCPUs (Intel Xeon).", "Together these used 43 vCPU-minutes."]}}